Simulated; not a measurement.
{"formula": "HfZnGa", "space_group": "P6_3/mmc", "property": "electric field gradients and quadrupole couplings", "method": {"name": "r²SCAN", "program": "dft", "known_error": "In our tests on 74 crystals, 83 quadrupole couplings of various elements lay typically 10% from the measured ones, and within 25% four times in five, though small ones can be far off."}, "notes": ["The gradients are for atoms at rest. Vzz is the tensor's principal value of largest size. A coupling is the size of eQVzz/h, for the isotope's tabulated quadrupole moment Q (Stone, IAEA, INDC(NDS)-0833, 2021).", "Spin–orbit coupling is left out, which can move the gradients at and beside Hf. In our tests it moved some heavy elements' by next to nothing, and Bi's in Bi₂Se₃ by over half."], "caution": "Some of these results are doubtful; see the notes after them.", "structure": {"cell": {"a": 4.258, "c": 6.327}, "sites": [["Hf", "2a", 0, 0, 0], ["Zn", "2c", "1/3", "2/3", 0.25], ["Ga", "2d", "1/3", "2/3", 0.75]], "relaxed_in": "r²SCAN", "starting_structure": "a calculated one from the Alexandria database"}, "values": {"sites": {"Hf": {"Vzz_1e21_V_per_m2": -26.4, "asymmetry": 0.0, "isotope": "177Hf", "quadrupole_coupling_size_MHz": 2154, "highest_NQR_line_MHz": 462}, "Zn": {"Vzz_1e21_V_per_m2": 2.85, "asymmetry": 0.0, "isotope": "67Zn", "quadrupole_coupling_size_MHz": 8.41, "highest_NQR_line_MHz": 2.52}, "Ga": {"Vzz_1e21_V_per_m2": 3.93, "asymmetry": 0.0, "Vzz_axis": "along c", "isotope": "69Ga", "quadrupole_coupling_size_MHz": 16.3, "highest_NQR_line_MHz": 8.13}}}, "ground_state": {"method": "r²SCAN", "program": "dft", "energy_above_hull_meV_per_atom": 17, "magnetic_order": "none"}, "notes_on_the_results": {"notes": ["By Löwdin's projections, Ga's p orbital along the axis of Vzz holds 0.98 electrons, and the two across it 1.02 each on average. These counts move charge from anions to cations, so they compare only between sites with like neighbours, and to about 0.03 electron. In our tests an imbalance of under 0.2 electron followed the gradient poorly.", "At Hf and Zn, a coarser mesh of k-points may change the gradient by up to a quarter, or by 0.04 × 10²¹ V/m² where it is small."]}, "run_times": {"this_property": ["r²SCAN single point with electric field gradients, 2 runs (6 atoms): 22 s (2,250 k-points) and 44 s (4,693 k-points) on 4 vCPUs.", "r²SCAN single point (6 atoms, 1,152 k-points): 17 s on 4 vCPUs (AMD EPYC).", "Together these used 5.5 vCPU-minutes."]}}